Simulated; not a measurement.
{"formula": "PtI3", "space_group": "C2/c", "property": "point defect", "of": {"defect": "I vacancy", "site": ["I", "8f", 0.1314, 0.4348, 0.1382]}, "method": {"name": "r²SCAN+rVV10 supercell at one k-point, searched from several starting structures in PBEsol, corrected for its size, and set against HSE06's band edges", "program": "VASP 6.6.1, with our DFT code for the band edges and the permittivity, our DFT code for the search for higher spins, and pydefect 0.10.1 for the correction", "known_error": "Seven anion vacancies' levels were 0.6 eV from measured ones on average; formation energies were 0.5 eV off for Schottky and Frenkel pairs, nearly all in halides, and a like calculation of neutral oxygen vacancies was 0.8 eV off."}, "caution": "Some of these results are doubtful; see the notes after them.", "structure": {"cell": {"a": 6.737, "b": 12.034, "c": 13.333, "beta": 100.94}, "sites": [["Pt", "4c", 0.25, 0.25, 0], ["Pt", "4e", 0, 0.595, 0.25], ["I", "8f", 0.1075, 0.246, 0.6208], ["I", "8f", 0.1314, 0.4348, 0.1382], ["I", "8f", 0.1443, 0.0992, 0.1229]], "relaxed_in": "r²SCAN+rVV10", "starting_structure": "a calculated one from the Materials Project"}, "values": {"host_band_gap_eV": 1.0, "stable_charges": null, "transition_levels": [{"charges": "+1/0", "above_valence_band_eV": null, "below_conduction_band_eV": null}, {"charges": "0/-1", "above_valence_band_eV": 0.81, "below_conduction_band_eV": 0.2}], "formation_energy_with_fermi_level_at_valence_band_top_eV": {"+1": null, "0": 0.8, "-1": 1.6}, "formation_energy_with_fermi_level_in_mid_gap_eV": 0.8, "growth_for_these_energies": {"chemical_potentials_from_elements_at_0_K_eV": {"I": -0.16}, "in_equilibrium_with": ["solid Pt₇I₁₅ from our own calculations"]}, "unpaired_electrons": {"+1": null, "0": 1, "-1": 0}, "capture_of_a_carrier": {"charge_before": -1, "captures": "hole", "zero_phonon_line_eV": 0.81, "relaxation_energy_eV": null, "mean_phonon_energy_meV": null, "huang_rhys_factor": null, "classical_barrier_to_nonradiative_capture_eV": null, "emission_peak_if_radiative_eV": null, "emission_width_at_300_K_eV": null}}, "ground_state": {"method": "r²SCAN+rVV10", "program": "our DFT code", "energy_above_hull_meV_per_atom": 0, "magnetic_order": "none"}, "notes_on_the_results": {"notes": ["Charges from +3 to −1 were calculated, in a supercell of 48 atoms whose images lie 11.8 Å apart. There, at one mean-value k-point, away from Γ, VASP relaxed 16 defect structures with PBEsol, and then, with r²SCAN+rVV10, the best at each charge that the defect held. A relaxation stops, often at its first step in the second functional, once it is predicted to gain under 4 meV more in the first or 8 meV in the second, and that gain is counted. One that runs out of steps may have up to 50 meV left. The size correction (after Kumagai and Oba) uses a static permittivity of 10 to 24 by axis, from our DFT code's perturbation theory with r²SCAN. That functional gives this crystal a direct gap of only 0.47 eV, so the permittivity is a rough one, from a coarse k-mesh that avoids the points of high symmetry. Of three sites it is on the one that is lowest at a charge of +1, by 0.62 and 1.03 eV in PBEsol. Its other charges were started only there, and on another site its levels may differ.", "Aligned by the mean electrostatic potential, HSE06's valence-band top lies 0.39 eV below r²SCAN+rVV10's, and its conduction-band bottom 0.16 eV above r²SCAN+rVV10's, whose gap is 0.44 eV with the supercell's settings. These values leave out spin–orbit coupling, which narrows the ground state's gap by 0.05 eV. Unless it is said below, a deep level stays put while those edges move, so its depth changes by that edge's shift.", "At a charge of +1, its 2 nearest Pt (at first 2.69 to 3.09 Å away) move about 0.1 Å outwards. At a charge of 0, with one unpaired electron and 77% of the atoms' spin on one Pt and one I, its 2 nearest Pt (at first 2.69 to 3.09 Å away) move about 0.1 Å outwards. At a charge of −1, its 2 nearest Pt (at first 2.69 to 3.09 Å away) move by up to 0.2 Å inwards.", "By these energies the crystal can't form from I₂ at 1000 K and 1 bar (−1.06 eV for I), so the growth that needs the least of that gas is taken, whether or not it is the best.", "Where a closed shell's last filled and first empty orbitals lay close in energy and were at least partly localised, our DFT code relaxed it in r²SCAN+rVV10 both without spin and as a triplet. For the charge of +1, where they lay 0.09 eV apart, the triplet puts a hole into the valence band, and so isn't counted as a state of the defect; its total energy is 0.05 eV lower than the closed shell's. With the true, wider gap the defect might hold such a triplet, so the spin at +1 is unsure in r²SCAN+rVV10. For the charge of −1, where they lay 0.58 eV apart, the triplet puts an electron into the conduction band, and so isn't counted as a state of the defect; its total energy is 0.38 eV higher than the closed shell's. No state with opposed spins and no net moment was sought.", "At a charge of −1 the defect can capture a hole from the valence-band top, which frees 0.81 eV. The energy that the atoms then give to phonons is uncertain, since before they move the captured carrier may lie partly in a band, so it isn't given, and nor is what follows from it. Any error in HSE06's gap passes into these energies.", "This method gives each carrier all of its band edge's move from r²SCAN to HSE06, or none of it, though a carrier may really take a part. Carriers that several atoms near the defect share are given none, which may leave the calculated state too low at a charge of +1. So the energy at a charge of +1 turns on that, and isn't settled. That leaves the list of stable charges and the level (+1/0) unsettled.", "These numbers aren't settled, and are only for information. The charges that came out stable are +1, 0 and −1. With the Fermi level at the valence-band top, the formation energy came out at 0.60 eV at a charge of +1. Counted from the valence-band top, the runs put the level (+1/0) at 0.20 eV.", "The remaining notes are on the crystal's structure and ground state.", "The ground state's band edges weren't searched for again with spin–orbit coupling, so its gap with that may be too wide.", "In r²SCAN+rVV10, a gap as narrow as this crystal's is often half the real one, or less."]}, "run_times": {"this_property": ["Our DFT code, r²SCAN single point (16 atoms, 24 k-points): 19 s on 4 vCPUs (AMD EPYC).", "Our DFT code, r²SCAN single point (16 atoms, 80 k-points): 18 s on 16 vCPUs (AMD EPYC).", "Our DFT code, r²SCAN single point with band energies, 2 runs (16 atoms, 50 k-points): 17 s (bands at 30 k-points) and 24 s (bands at 75 k-points) on 16 vCPUs (AMD EPYC).", "Our DFT code, r²SCAN single point with band energies (16 atoms, 45 k-points, bands at 4 k-points): 29 s on 4 vCPUs (Intel Xeon).", "Our DFT code, HSE06 single point with band energies (16 atoms, 30 k-points, bands at 10 k-points): 8.9 min on 32 vCPUs (Intel Xeon).", "Our DFT code, r²SCAN DFPT permittivity and Born charges with their ground state (16 atoms, 24 k-points): 7.6 min on 16 vCPUs (AMD EPYC).", "Our DFT code, r²SCAN DFPT Γ-point phonons with their ground state (16 atoms, 24 k-points): 2.6 min on 16 vCPUs (Intel Xeon).", "pydefect, finite-size charge corrections, 18 runs: 1 to 5 s each on 4 vCPUs, summing to 47 s.", "Our DFT code, r²SCAN+rVV10 relaxation of a supercell's atoms, to compare its spins, 4 runs (47 atoms, 1 k-point): from 4.1 min (3 steps) to 47 min (spin-polarised, 8 steps) on 4 vCPUs (Intel Xeon), summing to 91 min.", "Its runs, timed or not, include those on the perfect crystal, and any on an element, but not those behind its hull of competing phases."]}}